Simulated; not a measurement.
{"formula": "CrSiSe2F", "space_group": "P4/mmm", "property": "Bader charges", "method": {"name": "r²SCAN, with Bader's analysis of the density", "program": "our DFT code", "known_error": "In our tests on over 100 crystals, our DFT code's and VASP's mean charges of an element differed by 0.01 e in the median, and by about 0.3 e at most, in perchlorates, where our DFT code's match a calculation with all the electrons."}, "notes": ["A Bader charge is not an oxidation state: in a salt it's usually smaller, and in an alloy it also counts how the atoms share the space.", "Our own script averages the atoms' charges, and gives any maximum of the density on a bond between two like atoms of a non-metal or metalloid to those atoms.", "Electrons between the atoms, as in an electride, count as an atom's unless the density has a maximum there.", "The remaining notes are on the crystal's structure and ground state.", "Without a U, r²SCAN can turn an insulating sulfide or selenide with moments into a metal, as r²SCAN did GaV₄S₈ in our tests, though most such metals had no gap in HSE06 either.", "r²SCAN can give a metal moments that are too large, or that the real one lacks, and can choose the wrong order."], "caution": "The crystal's structure or ground state is in some doubt; see the notes after the results.", "values": {"mean_charges_e": {"Cr": 1.03, "Si": 1.87, "Se": -0.97, "F": -0.96}, "mean_basin_volumes_Å3": {"Cr": 15.8, "Si": 8.1, "Se": 26.2, "F": 11.5}}, "structure": {"cell": {"a": 4.885, "c": 3.685}, "sites": [["Cr", "1a", 0, 0, 0], ["Si", "1d", 0.5, 0.5, 0.5], ["Se", "2e", 0, 0.5, 0.5], ["F", "1c", 0.5, 0.5, 0]], "relaxed_in": "r²SCAN", "starting_structure": "a calculated one from the Alexandria database"}, "ground_state": {"method": "r²SCAN", "program": "our DFT code", "energy_above_hull_meV_per_atom": 692, "magnetic_order": "antiferromagnetic", "kind_of_order_is_decided_in_this_method": false}, "notes_on_the_results": {"notes": ["The remaining notes are on the crystal's structure and ground state.", "The magnetic order is undecided, since the lowest states are too close to rank with confidence."]}, "run_times": {"this_property": ["Our DFT code, r²SCAN single point with Bader charges (10 atoms, 8×8×8 k-mesh, spin-polarised): 23 s on 16 vCPUs (AMD EPYC)."]}}